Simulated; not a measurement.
{"formula": "Hf4IrSi", "space_group": "P4/mcc", "property": "relaxed structure and formation energy", "method": {"name": "r²SCAN", "program": "our DFT code", "known_error": "On alloys and other crystals with few anions or none in our tests, it missed measured formation enthalpies by 0.05 eV per atom and volumes by 1.5% on average. Its competing phases and elements may have used any of our builds. Put on one zero, their energies agreed within 0.13 meV per atom in nine of ten, but about one magnetic run in fifty ended in another state."}, "notes": ["A learned potential took the relaxation's first steps, and DFT finished it. No distortion of lower symmetry was looked for, except any that an order of spins or orbitals brings, so the crystal may be unstable against one.", "The values with spin–orbit coupling rest on a further run, with no atom moved. All the others leave it out. In our tests on six compounds, our DFT code and VASP differed by 0.01 eV per atom on average in the coupling's effect on the formation energy.", "The hull is built from a list of measured and predicted phases of these elements, in the same method. Most of those were relaxed by a learned potential and then loosely by DFT, which in a few left the potential's cell as it was.", "In our tests the cohesive energies of 22 transition metals missed by 0.4 eV per atom on average, and a compound carries its elements' errors in proportion.", "The states at the Fermi level are averaged over about 0.1 eV.", "The formation energy is relative to hcp Hf, fcc Ir and diamond Si.", "Our list of phases has no other structure of this formula, so none was compared."], "structure": {"cell": {"a": 6.499, "c": 5.457}, "sites": [["Hf", "8m", 0.1616, 0.3353, 0], ["Ir", "2a", 0, 0, 0.25], ["Si", "2c", 0.5, 0.5, 0.25]], "relaxed_in": "r²SCAN", "before_relaxation": {"source": "a calculated one from the Alexandria database", "space_group": "P4/mcc", "cell": {"a": 6.501, "c": 5.504}, "sites": [["Hf", "8m", 0.1629, 0.3355, 0], ["Ir", "2a", 0, 0, 0.25], ["Si", "2c", 0.5, 0.5, 0.25]]}}, "values": {"formation_energy_eV_per_atom": -0.706, "energy_above_hull_meV_per_atom": 94, "cohesive_energy_eV_per_atom": 6.91, "band_gap_eV": 0.0, "states_at_fermi_level_per_eV_per_atom": 1.09, "unenhanced_sommerfeld_coefficient_mJ_per_K2_per_mol_of_atoms": 2.58, "density_g_per_cm3": 13.46, "volume_Å3_per_atom": 19.21, "magnetic_order": "none", "formation_energy_with_spin_orbit_eV_per_atom": -0.718, "band_gap_with_spin_orbit_eV": 0.0, "states_at_fermi_level_with_spin_orbit_per_eV_per_atom": 1.11, "dimensions_of_bonding": 3, "is_polar": false, "nearest_neighbours_Å": {"Ir–Ir": 2.73, "Si–Si": 2.73, "Hf–Ir": 2.78}, "neighbours": {"Hf": "2 Ir at 2.78 Å, 2 Si at 2.80 Å and 11 Hf at 3.00 to 3.47 Å", "Ir": "2 Ir at 2.73 Å and 8 Hf at 2.78 Å", "Si": "2 Si at 2.73 Å and 8 Hf at 2.80 Å"}, "lowest_mixture_of_other_formulas": [{"formula": "Hf2Ir", "space_group": "Pnma", "share_of_atoms": 0.5, "formation_energy_eV_per_atom": -0.812, "structure_is_from": "OQMD"}, {"formula": "Hf2Si", "space_group": "I4/mcm", "share_of_atoms": 0.5, "formation_energy_eV_per_atom": -0.789, "structure_is_from": "the Materials Project"}], "energy_above_that_mixture_meV_per_atom": 94}, "notes_on_the_results": {"notes": ["No lower state came from starting with parallel or opposed spins."]}, "run_times": {"relaxation_and_ground_state": ["The learned potential PET-MAD, first guess at the structure, which DFT may not use (12 atoms): 17 s on 4 vCPUs (AMD EPYC).", "Our DFT code, r²SCAN single point, 15 runs (12 atoms): from 25 s (144 k-points, light settings) to 1.8 min (144 k-points, spin-polarised, light settings) on 4 vCPUs (Intel Xeon), summing to 15 min.", "Our DFT code, r²SCAN single point, 3 runs (spin-polarised, light settings): from 17 s (24 atoms, 72 k-points) to 29 s (12 atoms, 144 k-points) on 16 vCPUs (Intel Xeon), summing to 65 s.", "Our DFT code, r²SCAN relaxation (12 atoms, 160 k-points, 6 steps): 12 s on 16 vCPUs (Intel Xeon).", "Our DFT code, r²SCAN single point with band energies (12 atoms, 180 k-points, bands at 100 k-points): 23 s on 16 vCPUs (Intel Xeon).", "Our DFT code, r²SCAN single point with density of states (12 atoms, 108 k-points, 864-point k-mesh for the density of states): 14 s on 16 vCPUs (Intel Xeon).", "Our DFT code, r²SCAN+SOC single point with density of states (12 atoms, 108 k-points, 864-point k-mesh for the density of states): 51 s on 16 vCPUs (Intel Xeon).", "Together these used 1.7 vCPU-hours."]}}